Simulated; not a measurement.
{"reaction": "Ag(NEt2) → Ag(NHEt) + C2H4", "what": "Loss of an alkene from NEt2 in (diethylamido)silver, in the gas", "ligands": {"NEt2": "diethylamido", "NHEt": "ethylamido"}, "about": "Each species is calculated as one uncharged molecule in vacuum, in its lowest form found, whatever its form in a real solid, liquid or vapour. Molecules are chosen to fill series, and some have never been made.", "series": ["Loss of an alkene from NEt2 in M(NEt2), in the gas", "Loss of an alkene from X in AgX, in the gas"], "method": {"program": "The DFT code, in Gaussian basis sets, with all electrons and scalar relativity (X2C).", "structures": "Shapes, conformers and spins were searched with the learned potential OrbMol-v2. The lowest few of each spin were then relaxed in PBE0-D3(BJ), which also gave the harmonic vibrations. That used x2c-TZVPPall on C and H, and the energies' basis on other atoms.", "energies": "Single points on those structures, each with a search for lower electronic states, in x2c-TZVPPall (quadruple zeta from K on) with added diffuse functions, and with no counterpoise correction. Open shells are unrestricted, and so is a singlet where that lowers it. Each species has the spin that is lowest in ωB97M-V, which is the main method. ωB97M(2) is a double hybrid. Its second-order term can fail badly for a partly filled d shell, above all in the first row.", "CCSD(T)": "On restricted Hartree–Fock orbitals, in x2c-TZVPPall, plus MP2's change on going to x2c-QZVPPall with added diffuse functions. Hf to Hg instead have cc-pwCVTZ-PP and cc-pwCVQZ-PP, with core potentials. The valence is correlated, with any shells just under it, and the rest is frozen. It isn't extrapolated to a complete basis.", "thermal_terms": "An ideal gas at 1 bar, of rigid rotors with PBE0-D3(BJ)'s unscaled harmonic vibrations. The entropy of modes under about 100 cm⁻¹ is damped by Grimme's formula. Only one conformer counts, so entropies and free energies of floppy molecules are rough. All the methods share these terms, and the spin–orbit shift.", "charges_and_bond_orders": "Intrinsic charges and spin populations come from the DFT code's own form of intrinsic atomic orbitals, and bond orders are Wiberg–Mayer indices in similar orbitals.", "spin_orbit_coupling": "Its shift is that of self-consistent two-component PBE0, in a triple-zeta basis with spin–orbit core potentials on heavy atoms. A light degenerate radical has its first-order lowering instead, and a free F, Cl or Br atom has its hydride's shift plus that lowering (an atom's from the DFT code's built-in PBE atom)."}, "check_against_measurements": "This kind of step is unchecked, as the check had no such case. On 16 measured enthalpies of reductive elimination (of H2, CH4, SiH4 or a halogen, mostly from groups 13 and 14), ωB97M-V is off by a mean of 11 kJ/mol (3.7%), and passes the marks that were set beforehand.", "check_of_the_search": "Of 139 random reactions that were searched again, with 2.5 times the effort and other random starts, 0 of 263 species and 2 of 32 saddles came out over 4 kJ/mol lower. The largest fall in a barrier was 41 kJ/mol (13%). The reaction enthalpies moved by a mean of 0.1 kJ/mol (0.04%). That leaves out 1 whose repeat hadn't ended.", "doubts": ["Some of these results are doubtful; see the notes after them."], "products_less_reactants": {"enthalpy_at_298_K_kJ_per_mol": {"ωB97M-V": 83.2, "PBE0-D3(BJ)": 97.5, "r²SCAN-D4": 92.2, "ωB97M(2)": 86.7, "CCSD(T)": 81.9}, "agreement": "The 5 values agree on its sign. They span 16 kJ/mol, or 19% of ωB97M-V's.", "its_parts_kJ_per_mol": {"ωB97M-V electronic energy": 91.6, "spin–orbit shift": 0.1, "PBE0-D3(BJ) zero-point energy": -11.6, "heating to 298 K": 3.1}, "PBE0-D3(BJ)_entropy_at_298_K_J_per_mol_K": 168, "ωB97M-V_Gibbs_energy_at_1_bar_kJ_per_mol": {"298 K": 33, "500 K": -2, "700 K": -36}, "D3(BJ)_dispersion's_part_of_PBE0's_value_kJ_per_mol": 11.1}, "barrier": {"path": "One step, in the reactant's spin, in which a hydrogen moves from the alkyl group's second carbon to the ligand's donor atom, whose bond to that group breaks. No other mechanism was searched, and one may be faster.", "search": "It's the lowest found in 32 tries with the learned potential OrbMol-v2, refined in PBE0-D3(BJ). Only the potential's own saddle, which lies close by, was followed downhill to both sides.", "check_against_measurements": "This kind of step is unchecked, as the check had no such case. A check on 9 measured activation energies (of β-hydride elimination from alkyls of B, Al and Ga, and of the decay of SiH4, Si2H6 and GeH4) missed its marks, as only 5 gave a saddle in PBE0. With ωB97M-V added for such saddles, 9 of the same cases give one, and ωB97M-V is off by a mean of 10 kJ/mol (6.3%), and most on Si2H6, whose saddle lies under its products. Its changes between like molecules are 83% off, and too few are clear for a verdict.", "from_the_separate_reactants_to_the_saddle_without_tunnelling": {"enthalpy_at_298_K_kJ_per_mol": {"ωB97M-V": 224.6, "PBE0-D3(BJ)": 198.2, "r²SCAN-D4": 189.0, "ωB97M(2)": 220.6, "CCSD(T)": 206.8}, "agreement": "The 5 values agree on its sign. They span 36 kJ/mol, or 16% of ωB97M-V's.", "its_parts_kJ_per_mol": {"ωB97M-V electronic energy": 238.3, "spin–orbit shift": 0.1, "PBE0-D3(BJ) zero-point energy": -13.3, "heating to 298 K": -0.5}, "PBE0-D3(BJ)_entropy_at_298_K_J_per_mol_K": 3, "ωB97M-V_Gibbs_energy_at_1_bar_kJ_per_mol": {"298 K": 224, "500 K": 223, "700 K": 222}, "D3(BJ)_dispersion's_part_of_PBE0's_value_kJ_per_mol": -1.1}, "saddle_in_PBE0-D3(BJ)": {"imaginary_wavenumber_cm⁻¹": 1913, "breaking": [{"bond": "C–H", "length_Å": 1.499, "order": 0.39}, {"bond": "N–C", "length_Å": 1.518, "order": 0.94}], "forming": [{"bond": "N–H", "length_Å": 1.251, "order": 0.49}], "moving_hydrogen's_intrinsic_charge_e": 0.25, "centre's_intrinsic_charge_e": 0.27, "atoms_Å": "Ag 0.000 0.000 0.000; C 1.126 -1.481 3.710; C 0.997 -1.884 2.277; N 1.250 -0.504 1.696; C 2.680 -0.340 1.385; C 3.022 1.093 1.045; H 1.168 -0.214 2.910; H 2.038 -1.747 4.235; H 0.231 -1.517 4.323; H 1.730 -2.604 1.909; H 0.002 -2.222 1.988; H 3.257 -0.653 2.264; H 2.963 -1.013 0.571; H 2.726 1.763 1.854; H 4.096 1.204 0.884; H 2.507 1.417 0.136"}}, "rates": {"method": "Transition-state theory for this one path, with no tunnelling or recrossing. It's capped where the step or its reverse would outrun the collisions of hard spheres 5 Å across. It's the forward rate alone, in the high-pressure limit, so a small molecule at a reactor's pressure can be far slower, and a surface far faster. The rates aren't checked against measurements, and an error of 10 kJ/mol changes one 8-fold at 300 °C. The methods share their entropies, whose error can be tenfold too, and isn't in the spread.", "200 °C": {"log10_of_the_rate_per_s": {"ωB97M-V": -11.6, "PBE0-D3(BJ)": -8.7, "r²SCAN-D4": -7.7, "ωB97M(2)": -11.2, "CCSD(T)": -9.7}, "spread_across_methods_in_powers_of_ten": 3.9, "in_ωB97M-V": {"set_by": "the saddle", "ΔH_kJ_per_mol": 225, "log10_of_the_prefactor_of_exp(−ΔH/RT)_per_s": 13.2}}, "300 °C": {"log10_of_the_rate_per_s": {"ωB97M-V": -7.2, "PBE0-D3(BJ)": -4.8, "r²SCAN-D4": -4.0, "ωB97M(2)": -6.8, "CCSD(T)": -5.6}, "spread_across_methods_in_powers_of_ten": 3.2, "in_ωB97M-V": {"set_by": "the saddle", "ΔH_kJ_per_mol": 225, "log10_of_the_prefactor_of_exp(−ΔH/RT)_per_s": 13.3}}, "400 °C": {"log10_of_the_rate_per_s": {"ωB97M-V": -4.1, "PBE0-D3(BJ)": -2.0, "r²SCAN-D4": -1.3, "ωB97M(2)": -3.8, "CCSD(T)": -2.7}, "spread_across_methods_in_powers_of_ten": 2.8, "in_ωB97M-V": {"set_by": "the saddle", "ΔH_kJ_per_mol": 225, "log10_of_the_prefactor_of_exp(−ΔH/RT)_per_s": 13.3}}}, "species": [{"species": "Ag(NEt2)", "name": "(diethylamido)silver", "formula": "C4H10AgN", "spin": "singlet", "spins_tried": ["singlet", "triplet"], "starts_relaxed": {"by the learned potential": 38, "by DFT, until clearly higher": 2}, "in_PBE0-D3(BJ)": {"bonds_to_the_centre": [{"ligand": "NEt2", "count": 1, "distances_Å": {"Ag–N": 2.076}, "bond_order": 0.74, "relaxed_force_constant_N_per_m": 159, "ligand's_intrinsic_charge_e": -0.44}], "centre's_charge_e": {"intrinsic": 0.44, "Bader": 0.39}, "dipole_moment_D": 2.42, "highest_filled_level_eV": -5.1, "orbital_gap_eV": 2.85, "zero_point_energy_kJ_per_mol": 358.7, "entropy_at_298_K_J_per_mol_K": 380, "strongest_harmonic_infrared_bands_[cm⁻¹,km/mol]": [[1199, 66], [1353, 53], [2907, 241], [2944, 131], [3093, 84]], "atoms_Å": "Ag 0.000 0.000 0.000; C 0.124 -2.694 1.724; C 1.164 -2.672 0.627; N 1.564 -1.338 0.262; C 2.532 -1.354 -0.803; C 2.955 0.034 -1.231; H -0.816 -2.244 1.378; H 0.470 -2.128 2.591; H -0.097 -3.715 2.040; H 2.060 -3.204 0.992; H 0.804 -3.264 -0.235; H 3.426 -1.889 -0.439; H 2.190 -1.924 -1.687; H 3.312 0.606 -0.373; H 3.751 -0.008 -1.977; H 2.113 0.578 -1.676"}}, {"species": "Ag(NHEt)", "name": "(ethylamido)silver", "formula": "C2H6AgN", "spin": "singlet", "spins_tried": ["singlet", "triplet"], "starts_relaxed": {"by the learned potential": 30, "by DFT, until clearly higher": 5}, "in_PBE0-D3(BJ)": {"bonds_to_the_centre": [{"ligand": "NHEt", "count": 1, "distances_Å": {"Ag–N": 2.061}, "bond_order": 0.81, "relaxed_force_constant_N_per_m": 168, "ligand's_intrinsic_charge_e": -0.43}], "centre's_charge_e": {"intrinsic": 0.43, "Bader": 0.38}, "dipole_moment_D": 2.67, "highest_filled_level_eV": -5.6, "orbital_gap_eV": 3.32, "zero_point_energy_kJ_per_mol": 212.9, "entropy_at_298_K_J_per_mol_K": 329, "strongest_harmonic_infrared_bands_[cm⁻¹,km/mol]": [[669, 74], [1329, 45], [2965, 43], [3089, 52], [3106, 43]], "atoms_Å": "Ag 0.000 0.000 0.000; C 0.061 -2.943 -1.705; C 0.674 -2.890 -0.313; N 0.092 -1.959 0.631; H 0.166 -1.972 -2.201; H -1.007 -3.173 -1.651; H 0.541 -3.702 -2.330; H 1.743 -2.670 -0.402; H 0.610 -3.898 0.127; H -0.876 -2.232 0.783"}}, {"species": "C2H4", "name": "ethylene", "formula": "C2H4", "smiles": "C=C", "spin": "singlet"}], "notes_on_the_results": {"doubts": ["The DFT code warned of the saddle in ωB97M-V (changed spin), so that method's value is less sure.", "The DFT code warned of the saddle in ωB97M(2) (changed spin), so that method's value is less sure.", "The DFT code warned of the saddle in r²SCAN-D4 (changed spin, unstable start), so that method's value is less sure."]}, "run_times": ["search over shapes, conformers and spins, with the learned potential OrbMol-v2, 3 runs (6 to 16 atoms): 14 to 90 s each on 4 vCPUs (AMD EPYC).", "PBE0-D3(BJ) relaxations and vibrations, in the DFT code (16 atoms): 213 s on 8 vCPUs (AMD EPYC).", "single points in four functionals, with PBE0's charges and bond orders, in the DFT code, 2 runs (16 atoms): 249 to 401 s each on 8 vCPUs (AMD EPYC).", "PBE0-D3(BJ) relaxations and vibrations, in the DFT code, 2 runs (6 to 10 atoms): 10 to 258 s each on 4 vCPUs (AMD EPYC).", "single points in four functionals, with PBE0's charges and bond orders, in the DFT code, 2 runs (6 to 10 atoms): 17 to 228 s each on 4 vCPUs (AMD EPYC).", "PBE0 single points without and with spin–orbit coupling, in the DFT code, 4 runs (6 to 16 atoms): 3 to 142 s each on 4 vCPUs (AMD EPYC).", "CCSD(T) in a triple-zeta basis, and MP2 in a quadruple-zeta one, in the DFT code, 3 runs (10 to 16 atoms): 35 to 226 s each on 16 vCPUs (AMD EPYC, Intel Xeon).", "CCSD(T) in a triple-zeta basis, and MP2 in a quadruple-zeta one, in the DFT code (6 atoms): 5 s on 4 vCPUs (AMD EPYC).", "search for the saddle point, with the learned potential OrbMol-v2 (16 atoms): 392 s on 4 vCPUs (AMD EPYC).", "PBE0-D3(BJ) saddle search and vibrations, in the DFT code (16 atoms): 179 s on 8 vCPUs (AMD EPYC)."]}